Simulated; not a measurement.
{"formula": "KCdInCl4", "space_group": "P2_1/m", "property": "relaxed structure and formation energy", "method": {"name": "r²SCAN+rVV10", "program": "dft"}, "notes": ["A learned potential took the relaxation's first steps, and DFT finished it. No distortion of lower symmetry was looked for, except any that an order of spins or orbitals brings, so the crystal may be unstable against one.", "The hull is built from a list of measured and predicted phases of these elements, in the same method. Most of those were relaxed by a learned potential and then loosely by DFT, which in a few left the potential's cell as it was.", "A label such as Cl1 counts that element's sites, in the structure's order.", "The formation energy is relative to bcc K, hcp Cd, fcc In and Cl₂ molecules.", "Our list of phases has no other structure of this formula, so none was compared.", "The gap of a halide in r²SCAN+rVV10 is typically 25 to 35% too narrow, by our tests."], "values": {"formation_energy_eV_per_atom": -1.492, "energy_above_hull_meV_per_atom": 95, "cohesive_energy_eV_per_atom": 2.94, "band_gap_eV": 3.34, "gap_is_direct": false, "least_direct_gap_eV": 3.54, "density_g_per_cm3": 3.27, "volume_Å3_per_atom": 29.64, "magnetic_order": "none", "dimensions_of_bonding": 3, "is_polar": false, "nearest_neighbours_Å": {"Cd–Cl": 2.44, "In–Cl": 3.05, "K–Cl": 3.14}, "neighbours": {"K": "8 Cl (6 at 3.14 to 3.19 and 2 at 3.83 Å) and 1 Cd at 3.76 Å [1 more Cl at 4.52 Å]", "Cd": "4 Cl (1 at 2.44, 1 at 2.47 and 2 at 2.48 Å) [CdCl₄ tetrahedron, angles 94 to 115°]", "In": "6 Cl at 3.05 to 3.34 Å [2 more Cl at 3.71 Å]", "Cl1": "1 Cd at 2.47 Å, 1 In at 3.12 Å and 3 K (1 at 3.15 and 2 at 3.83 Å)", "Cl2": "1 Cd at 2.44 Å, 1 In at 3.05 Å and 1 K at 3.14 Å", "Cl3": "1 Cd at 2.48 Å, 2 K at 3.16 and 3.19 Å and 2 In at 3.22 and 3.34 Å"}, "shortest_distances_of_other_pairs_Å": {"Cd–In": 3.9}, "lowest_mixture_of_other_formulas": [{"formula": "KCdCl3", "space_group": "Pnma", "share_of_atoms": 0.714, "formation_energy_eV_per_atom": -1.818, "structure_is_from": "the Materials Project"}, {"formula": "In7Cl9", "space_group": "Pa-3", "share_of_atoms": 0.254, "formation_energy_eV_per_atom": -1.137, "structure_is_from": "the Materials Project"}, {"formula": "In", "share_of_atoms": 0.032}], "energy_above_that_mixture_meV_per_atom": 95}, "structure": {"cell": {"a": 7.275, "b": 7.031, "c": 8.561, "beta": 108.57}, "sites": [["K", "2e", 0.219, 0.25, 0.0578], ["Cd", "2e", 0.7649, 0.25, 0.2034], ["In", "2e", 0.2588, 0.25, 0.5583], ["Cl", "2e", 0.5642, 0.25, 0.9107], ["Cl", "2e", 0.5679, 0.25, 0.3875], ["Cl", "4f", -0.0086, 0.0089, 0.7446]], "relaxed_in": "r²SCAN+rVV10", "before_relaxation": {"source": "a calculated one from the Alexandria database", "space_group": "P2_1/m", "cell": {"a": 7.62, "b": 7.502, "c": 8.663, "beta": 107.48}, "sites": [["K", "2e", 0.2059, 0.25, 0.0661], ["Cd", "2e", 0.7411, 0.25, 0.1951], ["In", "2e", 0.2545, 0.25, 0.5763], ["Cl", "2e", 0.5391, 0.25, 0.9077], ["Cl", "2e", 0.548, 0.25, 0.3782], ["Cl", "4f", 0.0307, 0.0017, 0.7566]]}}, "notes_on_the_results": {"notes": ["Through its 4 Cl, Cd shares an edge with 1 In, and corners with 4 In. Through its 6 Cl, In shares edges with 1 Cd and 2 In, and corners with 4 Cd. That count leaves out K.", "No moments survive from a start with parallel spins.", "The band gap is indirect, from the zone-boundary point k = (0, 0.5, 0.5) to the zone-boundary point k = (0, 0, 0.5). The least direct gap lies at the zone-boundary point k = (0, 0, 0.5). Here k is in the reciprocal axes of the conventional cell."], "on_the_method": {"known_error": "On compounds with a large volume per atom in our tests, it missed measured formation enthalpies by 0.06 eV per atom and volumes by 1.7% on average. Its competing phases and elements may have used any of our builds. Put on one zero, their energies agreed within 0.13 meV per atom in nine of ten, but about one magnetic run in fifty ended in another state."}}, "run_times": {"relaxation_and_ground_state": ["The learned potential PET-MAD, first guess at the structure, which DFT may not use (14 atoms): 14 s on 4 vCPUs (AMD EPYC).", "r²SCAN+rVV10 single point (14 atoms, 24 k-points, spin-polarised): 25 s on 4 vCPUs (Intel Xeon).", "r²SCAN+rVV10 relaxation, 2 runs (14 atoms): 16 s (96 k-points, 2 steps) and 25 s (24 k-points, 10 steps) on 16 vCPUs (Intel Xeon).", "r²SCAN+rVV10 single point with band energies, 2 runs (14 atoms, 24 k-points): 9 s (bands at 21 k-points) and 17 s (bands at 77 k-points) on 16 vCPUs (Intel Xeon).", "Together these used 20 vCPU-minutes."]}}